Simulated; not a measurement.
{"formula": "NbVMn", "space_group": "Imma", "property": "magnetic moments under pressure", "method": {"name": "r²SCAN, from cells of slightly less and more volume with the shape and atoms relaxed, at 0 K", "program": "dft", "known_error": "In our tests of r²SCAN on three strongly magnetic metals, the net moment's fall with pressure was within 12% of the measured one in two of them, but three times too small in YFe₂, and in 29 crystals whose d ln m/d ln V was 1 or more, another meta-GGA found no magnetic order in half, and typically differed by a factor of two in the rest."}, "notes": ["r²SCAN can give V, Cr or Mn moments that are too large, or that the real metal lacks, and may then make it far too soft. In one test, on ten metals in which a third or more of the atoms were of those elements and had at least 1 μB, three bulk moduli were 24 to 43% below the measured ones, and the rest within 18%.", "The remaining notes are on the crystal's structure and ground state.", "r²SCAN can give a metal moments that are too large, or that the real one lacks, and can choose the wrong order."], "caution": "The crystal's structure or ground state is in some doubt; see the notes after the results.", "structure": {"cell": {"a": 4.947, "b": 5.068, "c": 6.935}, "sites": [["Nb", "4e", 0, 0.25, 0.6271], ["V", "4c", 0.25, 0.25, 0.25], ["Mn", "4a", 0, 0, 0]], "relaxed_in": "r²SCAN", "starting_structure": "a calculated one from the Alexandria database"}, "values": {"log_moment_slope_with_log_volume": 3.38, "hydrostatic_bulk_modulus_GPa": 161}, "ground_state": {"method": "r²SCAN", "program": "dft", "energy_above_hull_meV_per_atom": 48, "magnetic_order": "antiferromagnetic"}, "notes_on_the_results": {"notes": ["With 2% less and more volume (steps of 0.02 in ln V), and the shape and atoms relaxed, in the same magnetic order, the pressure changes by +3.41 and −3.04 GPa, which is a bulk modulus of 161 GPa. Each 1% of volume changes a by 0.28%, b by 0.35% and c by 0.36%.", "The integral of the spin density's size, which is 1.09 μB per atom, changes by −6.70% when squeezed and by +6.81% when stretched, so d ln m/d ln V is 3.38.", "The remaining notes are on the crystal's structure and ground state.", "In its magnetic order, a distortion strains the crystal by up to 0.4%, which is averaged out in the structure that is given."]}, "run_times": {"this_property": ["r²SCAN relaxation in a fixed cell, 7 runs (12 atoms, 500 k-points, spin-polarised): from 24 s to 68 s (both of those: 2 steps) on 16 vCPUs, summing to 6.2 min."]}}